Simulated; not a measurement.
{"formula": "BaLaCo2O6", "space_group": "P4/mmm", "property": "pair of antisites", "of": {"defect": "Ba and La on each other's sites", "charge": 0}, "method": {"name": "r²SCAN+U (U = 2.3 eV on Co) supercell, relaxed in a fixed cell", "program": "dft", "known_error": "It wasn't checked against measurement; in our tests larger cells changed it by up to 0.52 eV, and may change it by more where the two atoms aren't neighbours or leave their sites."}, "notes": ["Two nearby atoms of unlike elements, from among Ba, Co and La, were exchanged in an antiferromagnetic supercell of 80 atoms that repeats every 11.0 Å, and all atoms were relaxed in the fixed cell.", "The remaining notes are on the crystal's structure and ground state.", "r²SCAN+U can choose the wrong magnetic order, or give one to a crystal that really has none."], "caution": "Some of these results are doubtful; see the notes after them.", "values": {"energy_to_exchange_two_nearby_atoms_eV": 0.56}, "structure": {"cell": {"a": 3.953, "c": 7.661}, "sites": [["Ba", "1a", 0, 0, 0], ["La", "1b", 0, 0, 0.5], ["Co", "2h", 0.5, 0.5, 0.2509], ["O", "1c", 0.5, 0.5, 0], ["O", "1d", 0.5, 0.5, 0.5], ["O", "4i", 0, 0.5, 0.269]], "relaxed_in": "r²SCAN+U (U = 2.3 eV on Co)", "starting_structure": "a calculated one from the Materials Project"}, "ground_state": {"method": "r²SCAN+U", "program": "dft", "energy_above_hull_meV_per_atom": 69, "magnetic_order": "antiferromagnetic"}, "notes_on_the_results": {"notes": ["Those differ slightly, which adds to the error of any difference between the runs, and can by itself fail a check.", "The cheapest pair is Ba–La (3.83 Å), whose exchange takes 0.56 eV.", "The mean distance to the atoms that were nearest to each site goes from 2.84 to 2.73 Å with La on Ba's site (12 O) and from 2.70 to 2.79 Å with Ba on La's site (12 O).", "It has a net moment of 0.97 μB.", "With a U, electrons can settle in several states. Those beside the swap weren't fully searched, and no start moved an electron between atoms, so a lower state may have been missed.", "A learned potential (PET-OMat) finds the crystal itself ready to distort, which may be its own error, so DFT started from the undistorted crystal. Other minima weren't looked for, and one may be lower. Also relaxed: Co–La (3.38 Å), 3.76 eV higher; Ba–Co (3.39 Å), 4.30 eV higher. That comparison is only on the relaxation's coarser k-points.", "The remaining notes are on the crystal's structure and ground state.", "Learned potentials relaxed some other structures of this formula and put them higher, and DFT didn't calculate them, so one may still be lower.", "The crystal comes out as a metal with its U, which suits insulators: a U favours moments, and an order of charges or orbitals that would open a gap can be missed."]}, "run_times": {"this_property": ["The learned potential PET-OMat, relaxations of a supercell with an antisite pair (80 atoms, 3 defect positions): 53 s on 16 vCPUs (AMD EPYC).", "r²SCAN+U relaxation in a fixed cell, 4 runs (80 atoms, 16 k-points, spin-polarised): from 85 s (5 steps) to 19 min (37 steps) on 16 vCPUs (AMD EPYC), summing to 35 min.", "r²SCAN+U single point, with its SCF unconverged (80 atoms, 16 k-points, spin-polarised): 18 min on 16 vCPUs (AMD EPYC).", "r²SCAN+U single point (80 atoms, 16 k-points, spin-polarised): 27 min on 32 vCPUs (AMD EPYC).", "r²SCAN+U single point, 3 runs (spin-polarised): from 19 s (10 atoms, 1,152 k-points) to 4.0 min (80 atoms, 144 k-points) on 16 vCPUs (AMD EPYC), summing to 6.7 min.", "r²SCAN+U single point (10 atoms, 128 k-points, spin-polarised): 14 s on 4 vCPUs (AMD EPYC).", "Together these used 30 vCPU-hours.", "Its runs, timed or not, include those on the perfect crystal."]}}